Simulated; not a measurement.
{"material": "anatase TiO₂ with 1 Sc for Ti and 1 interstitial Li in 8 formula units, in the lowest arrangement found, stress-free", "wanted": "its permittivity, soft modes and gap, as a capacitor's dielectric", "series": ["anatase TiO₂ with 1 M for Ti and 1 interstitial Li in 8 formula units, in the lowest arrangement found, stress-free: M changes", "anatase TiO₂ with 1 Sc for Ti in 8 formula units, made neutral, in the lowest arrangement found, stress-free: what makes it neutral changes", "anatase TiO₂ with n times 1 Sc for Ti and 1 interstitial Li, in the lowest arrangement found, stress-free: the share changes"], "method": "Plane-wave PAW DFT in VASP 6.6.1 (a patched build, r10), at 0 K and without spin, in a neutral periodic cell, Ti₇ScLiO₁₆. It has a cutoff of 600 eV, mostly the GW potentials, a correction for Pulay stress, and 8 k-points, moved a quarter of a step off Γ. The learned potential PET-MAD relaxed all 4 distinct arrangements of the added and missing atoms. It then searched for distortions from 37 shaken starts, and PBEsol relaxed its lowest 3 minima and went on from the lowest. Each functional relaxed the atoms and the lattice itself, and went on downhill wherever a vibration at Γ was unstable, alone or with a strain, whose stiffness was taken from the learned potential. So only distortions with this cell's period were tried. Force constants are by central differences: along all 72 directions in PBEsol, and along the soft and polar ones (16 in r²SCAN+rVV10 and 17 in the LDA) in the others, with PBEsol's between the rest. Optical permittivities and Born charges are by perturbation theory, which VASP doesn't have for meta-GGAs. So each permittivity that is labelled r²SCAN+rVV10 has that functional's structure and forces, but PBEsol's optical part and Born charges on that structure. For fields of 1 MV/cm, the atoms are relaxed at fixed strain under the field's forces on their zero-field Born charges, with the symmetry that the field leaves. Gaps are on a finer mesh through Γ. A hybrid's is for the r²SCAN+rVV10 structure, as PBEsol's gap there plus the hybrid's change from it on a coarse mesh. The dielectric-dependent hybrid is PBE0 with its share of exact exchange set to 1 over PBEsol's mean optical permittivity there.", "definitions": "Permittivities are relative and at fixed strain, for one domain with classical ions at 0 K, and have no part from moving walls, hopping defects or carriers. a, b and c are the conventional axes of the ideal anatase structure, as this cell deforms them. Where it shears them, values along a, b and c are along the three perpendicular directions that lie nearest to them. A mean is a third of the trace. A numerical range is for every force constant being 0.1 eV/Å² stiffer or softer, and a permittivity is given as over a value where a direction that carries a dipole is too flat to resolve. The permittivity between two fields is the change in electric displacement over the change in field, each applied to the relaxed cell. An axis's soft mode is the lowest transverse vibration that gives at least a tenth of the ions' permittivity along it, or else the one that gives most. Where several give about a tenth, a slight change in the forces can change which that is. A negative frequency is an imaginary one. A polar distortion is one that allows a polarisation which the ions on their ideal sites wouldn't, and may be only a dopant's off-centring. Shifts are from the nearest ideal sites, less the anions' mean shift. Their polarisation has no part from the electrons, and includes that of the atoms that move around a dopant or vacancy, which isn't ferroelectricity. Space groups hold within 0.012 Å, and coordinations are Hoppe's effective ones. A cell's framework is the bonds of the cations on Ti's sites, up to 1.3 times each one's mean length. The cell counts as its phase while it keeps most of the ideal framework's bonds, gains few others, and keeps roughly its shape, so it may be tilted, distorted, or rebuilt around a dopant.", "known_errors": ["Against measurements, where the first method is judged by marks that were set beforehand. In these checks alone, a cell with any polar distortion counts as having a 1/ε of 0, since none of the measured crystals is ferroelectric.", "1/ε of rutile, anatase, SnO₂ and GeO₂ at room temperature, in r²SCAN+rVV10, PBEsol and the LDA: 7 values are off by a mean 27%, 31% and 21%, or with signs −23%, −31% and −19% (mark 20%). That misses.", "1/ε of rutile, titanates and BaZrO₃ under 50 K, in r²SCAN+rVV10, PBEsol and the LDA: 6 values are off by a mean 32%, 49% and 31%, or with signs −27%, −49% and −2.7% (mark 20%). That misses.", "1/ε between undoped oxides or their axes, in r²SCAN+rVV10, PBEsol and the LDA: 20 changes are off by 23%, 24% and 26% of their mean size (mark 50%); the sign is right in 20, 20 and 20 of 20 (mark 80%). That passes. Scored again afterwards, with each polar cell's own permittivity: 20 changes are off by 24%, 26% and 26% of their mean size; the sign is right in 20, 19 and 20 of 20.", "1/ε with doping or alloying, in rutile, perovskites and MgO, where Al in rutile has only a sign, in r²SCAN+rVV10, PBEsol and the LDA: 7 changes are off by 132%, 122% and 136% of their mean size (mark 50%); the sign is right in 8, 5 and 7 of 10 (mark 80%). That misses. Scored again afterwards, with each polar cell's own permittivity: 7 changes are off by 62%, 72% and 63% of their mean size; the sign is right in 8, 6 and 7 of 10.", "SrTiO₃'s permittivity between ±1 MV/cm at room temperature, from a fit that is probably extrapolated, and which of two directions in rutile a field lowers more, in r²SCAN+rVV10, PBEsol and the LDA: 1 value is off by 39%, 54% and 17%, or with signs 39%, 54% and 17% (mark 30%); the sign is right in 1, 1 and 1 of 1 (mark 100%). That misses.", "Undoped oxides' soft modes at room temperature, in r²SCAN+rVV10, PBEsol and the LDA: 11 values are off by a mean 17%, 27% and 15%, or with signs −14%, −27% and −9% (mark 15%). That misses.", "Undoped oxides' lattice constants at room temperature, in r²SCAN+rVV10, PBEsol and the LDA: 12 values are off by a mean 0.2%, 0.3% and 1.2%, or with signs −0.2%, −0.3% and −1.2% (mark 0.5%). That passes.", "Undoped oxides' optical permittivity, which for the first method is PBEsol's on its structure, in r²SCAN+rVV10, PBEsol and the LDA: 7 values are off by a mean 15%, 16% and 15%, or with signs 15%, 16% and 15% (mark 10%). That misses.", "Undoped oxides' gaps, mostly optical ones, in HSE06, the dielectric-dependent hybrid, r²SCAN+rVV10, PBEsol and the LDA: 18 values are off by a mean 8%, 6%, 29%, 42% and 40%, or with signs −2.6%, 3.0%, −29%, −42% and −40% (mark 10%); 11 changes are off by 38%, 20%, 38%, 48% and 43% of their mean size (mark 50%); the sign is right in 10, 11, 10, 9 and 10 of 11 (mark 80%). That passes.", "A ferroelectric cell's permittivity is that of one frozen domain. So a dopant or strain that makes it more polar can lower it here, and yet raise it at room temperature, by bringing the Curie point nearer. No such permittivity has a check against measurements.", "A finer k-mesh moved a soft mode's force constant by up to 0.1 eV/Å² in rutile, anatase and SrTiO₃, which is about 3% of a permittivity of 100, and 30% of one of 1,000. Equivalent axes can differ by as much. Four cases were repeated whole on finer meshes, which moved their gaps by under 1%.", "In the first 63 repeats in Quantum ESPRESSO, with other potentials, PBEsol's 1/ε differed by a median 3%. Soft crystals differed more: KTaO₃'s permittivity was about 330 here and 2,500 there, and BaO's 109 and 75.", "A doped cell is one arrangement, and not an average over them. So the arrangement, and the cell's shape, can decide the sign of a change, and of a trend with the share.", "The learned potential slightly favours polar forms. Of the first 135 cells that were searched again from another seed, two ended lower, by 1 and 4 meV per formula unit. "], "doubts": ["Some of these results are doubtful; see the notes after them."], "principal_static_permittivities": {"PBEsol": [25.3, 75.9, 118], "LDA": [23.5, 112, 164]}, "optical_permittivity_along_a_b_c": {"PBEsol": [6.38, 6.29, 5.8], "LDA": [6.5, 6.38, 5.83]}, "along b (the most polarisable axis in PBEsol)": {"static_permittivity's_numerical_range": {"PBEsol": [110, 126], "LDA": [105, 121]}, "permittivity_between_fields_of_±1_MV_per_cm": {"PBEsol": 113, "LDA": 84.5}, "polarisation_gained_in_each_field_uC_per_cm2": {"PBEsol": [12.99, 6.77], "LDA": [7.39, 7.39]}, "energy_stored_in_each_field_J_per_cm3": {"PBEsol": [3.15, 3.11], "LDA": [3.28, 3.28]}}, "its_share_of_the_ions'_permittivity": {"PBEsol": [0.25, 0.21, 0.31], "LDA": [0.56, 0.29, 0.35]}, "the_cell's_lowest_and_highest_optical_vibration_per_cm": {"PBEsol": [61, 796]}, "gap_eV": {"PBEsol": 1.85, "LDA": 1.78, "HSE06": 3.35, "dielectric-dependent hybrid": 3.27}, "dielectric-dependent_hybrid's_share_of_exact_exchange": 0.161, "space_group": {"r²SCAN+rVV10": "P1, with a polar distortion", "PBEsol": "P1, with a polar distortion", "LDA": "Cmm2, with a polar distortion"}, "a_b_c_A": {"PBEsol": [3.817, 3.849, 9.506], "LDA": [3.785, 3.817, 9.413]}, "angles_deg": {"PBEsol": [90.0, 90.1, 90.0], "LDA": [90.0, 90.0, 90.0]}, "volume_per_formula_unit_A3": {"PBEsol": 34.91, "LDA": 34.01}, "polarisation_of_the_ions'_shifts_by_formal_charges_uC_per_cm2": {"PBEsol": 3.6, "LDA": 2.4}, "changes": {"from": "anatase TiO₂, stress-free", "the permittivity between fields of ±1 MV/cm along the most polarisable axis": {"PBEsol": 50.4, "LDA": 31.4, "methods_agree_on_the_sign": "yes"}, "the gap, in eV": {"PBEsol": -0.29, "LDA": -0.33, "HSE06": -0.34, "dielectric-dependent hybrid": -0.23, "methods_agree_on_the_sign": "yes"}}, "notes_on_the_results": {"doubts": ["In r²SCAN+rVV10 a vibration that carries a dipole is so soft that the static permittivity along b (the most polarisable axis in PBEsol) is uncertain by more than 20%.", "The functionals differ more than twofold on the static permittivity along b (the most polarisable axis in PBEsol).", "The functionals end in different space groups, which adds to their differences.", "In PBEsol a field of 1 MV/cm seems to switch the cell to another polarisation or form, which may even lie slightly lower, so the permittivity between the fields includes that jump, and may not be reversible.", "In r²SCAN+rVV10, PBEsol and the LDA the cell is polar, so its permittivity may be a frozen ferroelectric's, and far from that at room temperature."]}, "run_times": ["a search with the learned potential PET-MAD (25 atoms): 113 s on 16 vCPUs (AMD EPYC).", "PBEsol relaxation in VASP, 4 runs (25 atoms): 132 to 269 s each on 16 vCPUs (AMD EPYC, Intel Xeon).", "PBEsol forces on displaced atoms in VASP, 6 runs (25 atoms): 1,078 to 1,558 s each on 16 vCPUs (AMD EPYC).", "r²SCAN+rVV10 relaxation in VASP, 2 runs (25 atoms): 444 to 1,354 s each on 16 vCPUs (AMD EPYC).", "PBEsol permittivity and Born charges by perturbation theory in VASP, 2 runs (25 atoms): 618 to 654 s each on 16 vCPUs (AMD EPYC).", "r²SCAN+rVV10 forces on displaced atoms in VASP, 5 runs (25 atoms): 738 to 906 s each on 16 vCPUs (AMD EPYC, Intel Xeon).", "r²SCAN+rVV10 relaxation under constant forces in VASP, 3 runs (25 atoms): 703 to 1,260 s each on 16 vCPUs (AMD EPYC).", "r²SCAN+rVV10 levels on a fine mesh in VASP (25 atoms): 476 s on 16 vCPUs (AMD EPYC).", "PBEsol relaxation under constant forces in VASP, 2 runs (25 atoms): 320 to 481 s each on 16 vCPUs (AMD EPYC).", "PBEsol levels on a fine mesh in VASP, 2 runs (25 atoms): 227 to 299 s each on 16 vCPUs (AMD EPYC).", "LDA relaxation in VASP (25 atoms): 324 s on 16 vCPUs (AMD EPYC).", "LDA forces on displaced atoms in VASP (25 atoms): 670 s on 16 vCPUs (AMD EPYC).", "LDA permittivity and Born charges by perturbation theory in VASP (25 atoms): 610 s on 16 vCPUs (AMD EPYC).", "LDA relaxation under constant forces in VASP (25 atoms): 279 s on 16 vCPUs (AMD EPYC).", "LDA levels on a fine mesh in VASP (25 atoms): 182 s on 16 vCPUs (Intel Xeon).", "HSE06 single point in VASP (25 atoms): 608 s on 32 vCPUs (AMD EPYC).", "dielectric-dependent hybrid single point in VASP (25 atoms): 650 s on 32 vCPUs (AMD EPYC)."]}